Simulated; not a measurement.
{"formula": "LaCuSe2", "space_group": "P2_1/c", "property": "refractive index and optical absorption", "method": {"name": "r²SCAN+rVV10 by independent particles, moved to HSE06's gap, without excitons, local fields, phonons or spin–orbit coupling", "program": "dft", "known_error": "In our tests on 54 crystals with direct gaps over 1.2 eV, it missed the refractive index measured below the gap by 3% on average, while Abbe numbers were about a quarter too high, and absorption near the edge was often only half the measured."}, "notes": ["The onsets share the error of HSE06's gap. In our tests on 80 compounds of Cu or Ag, HSE06 missed the measured gap by 0.35 eV on average, and was usually too narrow.", "Coordinates of k are in the reciprocal axes of the conventional cell.", "The remaining notes are on the crystal's structure and ground state.", "A crystal with this formula and space group has been made, but this one began from another, predicted structure, and needn't have the same arrangement of atoms.", "r²SCAN+rVV10 puts Cu's and Ag's filled d levels too high, so such a compound's gap is typically 0.6 to 1.1 eV too narrow, and can close."], "caution": "Some of these results are doubtful; see the notes after them.", "values": {"refractive_index_at_long_wavelengths": 3.05, "electronic_permittivity": 9.31, "refractive_index_at_589_nm": 3.49, "refractive_index_at_589_nm_by_polarisation": {"along b": 3.45, "nearly perpendicular to the bc plane": 3.52, "at 8° from c": 3.53}, "birefringence_at_long_wavelengths": 0.132, "birefringence_at_589_nm": 0.08, "abbe_number": null, "onset_of_direct_absorption_at_1_per_μm_eV": 0.73, "onset_above_band_gap_eV": 0.04, "onset_of_direct_absorption_at_10_per_μm_eV": 2.25, "direct_absorption_at_589_nm_per_μm": 7.1, "efficiency_of_an_ideal_solar_cell_0.5_μm_thick_by_direct_absorption_percent": 18.2}, "structure": {"cell": {"a": 6.796, "b": 7.114, "c": 8.148, "beta": 107.51}, "sites": [["La", "4e", 0.2704, 0.2143, 0.4436], ["Cu", "4e", 0.2411, 0.7363, 0.6755], ["Se", "4e", 0.06, 0.7079, 0.8828], ["Se", "4e", 0.5004, 0.0084, 0.2294]], "relaxed_in": "r²SCAN+rVV10", "starting_structure": "a calculated one from the Alexandria database"}, "ground_state": {"method": "r²SCAN+rVV10", "program": "dft", "energy_above_hull_meV_per_atom": 46, "magnetic_order": "none"}, "notes_on_the_results": {"notes": ["Every transition is moved up by 0.48 eV, which makes the least direct gap 0.69 eV, as in HSE06. That is also its band gap.", "The transition across r²SCAN+rVV10's least direct gap, at the zone-boundary point k = (0.5, 0, 0), is weak: its Kane energy 2|p|²/m is 0.28 eV, as a mean over polarisations. The first transition at that point whose mean Kane energy is 1 eV or more lies 1.54 eV higher.", "Some polarisation reaches 1 per μm at 0.69 eV, and at 1.72 eV all of them do, a spread of 1.03 eV. The first polarisation lies along b and the last along c, 90° apart. In between, the strongest absorption falls back to 1.4 per μm, at 1.24 eV.", "Up to 8 eV, the mean ε₂, smoothed by 0.1 eV, has peaks of 0.72 at 0.9 eV, 9.9 at 3.9 eV and 8.5 at 6.7 eV.", "Light of 589 nm lies above the direct gap, so the index there is the real part of a complex one, which we haven't tested and which can change fast with the wavelength. The mean index rises by 0.1072 from 656 to 486 nm, for an Abbe number of 23.3, which doesn't count, since the crystal absorbs at or near those wavelengths.", "Sunlight (AM1.5G) offers 60.9 mA/cm² above the band gap of 0.69 eV, of which a film 500 nm thick on a mirror, with no reflection at its front, absorbs 48.2. With only the radiative loss of a perfect absorber with that gap, a film's efficiency would be 18.2%. That is as uncertain as the absorption near the edge.", "The shift exceeds the gap that it corrects, so the strength of the absorption near the edge is uncertain. r²SCAN+rVV10 misplaces the f levels of La, so the transitions from or to them are unreliable.", "The remaining notes are on the crystal's structure and ground state.", "The crystal's relaxation moved far from the starting structure.", "The crystal lies 46 meV per atom above another structure of this formula, a measured one (COD 1532579) in space group P2_1/c too but with its atoms arranged differently."]}, "run_times": {"this_property": ["HSE06 single point with band energies, 2 runs (16 atoms, 40 k-points): 54 s (bands at 5 k-points) and 55 s (bands at 2 k-points) on 16 vCPUs (AMD EPYC).", "HSE06 single point (16 atoms, 40 k-points): 38 s on 16 vCPUs (AMD EPYC).", "r²SCAN+rVV10 single point with independent-particle optics (16 atoms, 90 k-points, 242 bands, k·p interpolation between the k-points): 60 s on 16 vCPUs (AMD EPYC).", "r²SCAN+rVV10 single point with independent-particle optics (16 atoms, 90 k-points, 1 k-point for the optics, 69 empty bands): 34 s on 16 vCPUs (AMD EPYC).", "Together these used 64 vCPU-minutes."]}}